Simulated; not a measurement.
{"formula": "SrLa5Zn4", "space_group": "P4/mmm", "property": "orbital make-up of the electronic states", "method": {"name": "r²SCAN, with Löwdin's projections of the states", "program": "our DFT code", "known_error": "In our tests on 61 crystals, our DFT code and VASP agreed within 0.05 eV on a centre and 1 point on a share nine times in ten, but another choice of orbitals often changes a share by 10 to 60% of itself, and typically moves a centre by 0.1 eV, or by 0.3 for an early metal's d and 0.7 for a metal's p."}, "notes": ["Our DFT code projects the states on free atoms' orbitals, made orthogonal by Löwdin's method, and our own script averages over energy, so counts and shares are approximate.", "A shell's centre is the mean energy of the middle 80% of its filled states, over all its element's atoms, and its marks are the means around their 10% and 90% points. Its count includes its share of the bonds, so a formally empty shell has one too.", "In our tests against measurement (in arXiv:1505.05245 and arXiv:2007.11150), r²SCAN put the d states of Zn and Cd 1.6 to 3.2 eV too high.", "Energies are from the Fermi level, and states are counted down to −12 eV, or −17 for La 5d and Zn 3d. A shell may have gaps between its marks, so its centre is a mean and needn't be a level. Weight in a distant band can pull a mark far out, and the centre too.", "Densities of states are of both spins, and are converged to about 5%, except beside narrow peaks and in dips. Those at the Fermi level are averaged over about 0.1 eV, so beside a steep edge they take in its tail.", "The rest of the states lies in shells that aren't named, such as most elements' outer s, or in no orbital, as between the atoms. Most metals' empty p shells aren't projected on, so their neighbours' counts and shares take in part of that weight.", "The empty d shell of Sr is projected on for the shares, and not for the counts.", "The d shells of Sr and La are wide enough to take in part of the neighbours' states, so their weight in the filled states and at the Fermi level can be too high.", "The f shell of La is empty in the free atom, so its count is mixed in from other states, and its weight in the filled states and at the Fermi level depends much on the projection.", "The remaining notes are on the crystal's structure and ground state.", "r²SCAN can give a metal moments that are too large, or that the real one lacks, and can choose the wrong order."], "values": {"filled_shells": {"La 5d": {"electrons_per_atom": 2.6, "centre_eV": -1.41, "lower_mark_eV": -4.2, "upper_mark_eV": -0.2}, "La 4f": {"electrons_per_atom": 0.1, "centre_eV": -0.91, "lower_mark_eV": -3.7, "upper_mark_eV": -0.1}, "Zn 3d": {"electrons_per_atom": 9.9, "centre_eV": -7.17, "lower_mark_eV": -7.2, "upper_mark_eV": -7.1}}, "states_at_the_fermi_level_per_eV_per_atom": 0.81, "mean_states_per_eV_per_atom_in_ranges_from_the_fermi_level": {"−1.5 to 0 eV": 0.88, "−0.3 to 0 eV": 0.89, "0 to 0.3 eV": 1.07, "0 to 1.5 eV": 1.32}, "shares_at_the_fermi_level_percent": {"La 5d": 71, "La 4f": 7, "Sr 4d": 5, "Zn 3d": 1, "the rest": 17}, "states_at_the_fermi_level_per_eV_per_atom_of_its_element": {"Sr 4d": 0.4, "La 5d": 1.15, "La 4f": 0.11, "Zn 3d": 0.015}}, "structure": {"cell": {"a": 3.807, "c": 21.016}, "sites": [["Sr", "1a", 0, 0, 0], ["La", "1d", 0.5, 0.5, 0.5], ["La", "2h", 0.5, 0.5, 0.156], ["La", "2h", 0.5, 0.5, 0.3238], ["Zn", "2g", 0, 0, 0.2367], ["Zn", "2g", 0, 0, 0.4112]], "relaxed_in": "r²SCAN", "starting_structure": "a calculated one from the Alexandria database"}, "ground_state": {"method": "r²SCAN", "program": "our DFT code", "energy_above_hull_meV_per_atom": 30, "magnetic_order": "ferrimagnetic"}, "notes_on_the_results": {"notes": ["Within 1.5 eV of the Fermi level the density of states, per eV and atom and averaged over about 0.1 eV, is highest (2.12) at +1.35 eV. Within 1.5 eV of the Fermi level it is lowest (0.64) at the lower end of that range."]}, "run_times": {"this_property": ["Our DFT code, r²SCAN single point with density of states, 2 runs (10 atoms, 243 k-points, 1,156-point k-mesh for the density of states, spin-polarised): 7.3 to 7.4 min each on 16 vCPUs (AMD EPYC).", "Of these, the runs added for the analysis of the shells (methods run: r²SCAN) used 2.0 vCPU-hours.", "Of these, the runs added for the analysis of the Fermi level (methods run: r²SCAN) used 2.0 vCPU-hours.", "A calculation may also rest on runs that weren't added for it."]}}